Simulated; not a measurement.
{"title": "The residual resistivity of Pd2Al3 (D513) with Pd on sites of Al, 6.0 for each 100 of all its sites, which is 10% of its Al sites", "composition, at.%": {"Al": 54.0, "Pd": 46.0}, "the perfect crystal": "Pd2Al3 (D513), P-3m1 (164)", "series": ["The residual resistivity of Pd2Al3 (D513) with Pd on sites of Al", "The residual resistivity of Pd2Al3 (D513) with defects, about 6 for each 100 of all the crystal's sites", "The residual resistivity of aluminides with the other element on sites of Al, about 6 for each 100 of all the crystal's sites"], "method": "The Kubo–Greenwood formula, summed by our own script on the levels and velocities of plane-wave PAW DFT in VASP 6.6.1, in r²SCAN, PBEsol and LDA, all on structures that PBEsol relaxed at 400 eV on 2×2×2 k-points. Each method has one self-consistent run on each cell, on 8 other inequivalent k-points, at 400 eV, with a Gaussian smearing of 0.1 eV and the PBE PAW datasets Al and Pd. These cells have no spin, since PBEsol, begun with parallel moments, had kept none over 0.15 μB by the end of its relaxation, though its iterations can lose weak ones. A periodic cell conducts perfectly by itself, so each one's conductivity, as a mean over directions, was summed with an added scattering rate η of 0.1 to 0.5 eV (a Lorentzian's half width), and fitted to 1/(ρ + aη) + cη. The result is the cells' mean ρ, and the extrapolation is our own. The atoms are at rest, so it leaves out phonons, as well as grain boundaries, surfaces, spin–orbit coupling and localisation beyond the cell.", "structures found by": "Three supercells of different shapes each had 120 Al and 80 Pd sites. In each, 12 random Al atoms were replaced by Pd. Each cell was shaken and relaxed on the learned potential PET-MAD, and PBEsol then relaxed its atoms and its cell. The disorder is frozen in, and wasn't annealed. We didn't calculate whether the crystal would hold so much, or would hold it in this form, so a real film may instead have other defects, clusters or a second phase.", "our tests": "We compared about 680 of our results with about 3 defects for each 100 sites, in PBEsol, with the dilute limit by another method and program, which they needn't match exactly. In hosts with ample carriers, about 530 defects with no spin gave a median of 0.99 times that limit, with four fifths between 0.78 and 1.22 times, and all between 0.3 and 2.5. Another 70 weak scatterers, whose limit is under 5 µΩ·cm, gave 0.8 to 2.3 times, and 34 that were run with spin 0.2 to 1.9. In semimetals and other hosts with few carriers, 46 gave 0.1 to 3.3 times. That leaves out the cases that we call unresolved and ten whose guests lay in another place, and no larger amount was compared. The functionals share these errors, so their spread is no bound on them.", "lab check": "This method narrowly passed its lab check on crystals. r²SCAN (or PBEsol, for three with moments) was off by a factor of 1.32 on average, where our limit for passing is 1.35, against the measured residual resistivities of 21 crystals with 2 to 26% of vacancies or solutes. It gave 0.6 to 1.3 times the measured value, but 3.5 times for one nitride whose perfect crystal is unstable. It put in the right order all ten pairs that differ only in amount, and whose measured values differ by over 20%. None had interstitials or exchanged atoms, and none was of NiAl, TiN, Ru, Mo, Rh or Ir.", "results": {"r²SCAN": {"the residual resistivity, in µΩ·cm": 43.9, "the same from each cell alone, µΩ·cm": [39.5, 47.0, 45.2], "the same from η of 0.2 to 0.6 eV, µΩ·cm": 45.7, "the same for the perfect crystal, which should give zero, µΩ·cm": 0.5, "states at the Fermi level, per eV and atom": 0.3, "the perfect crystal's states there": 0.23}, "PBEsol": {"the residual resistivity, in µΩ·cm": 42.5, "the same from each cell alone, µΩ·cm": [37.9, 46.0, 43.6], "the same from η of 0.2 to 0.6 eV, µΩ·cm": 44.3, "the same for the perfect crystal, which should give zero, µΩ·cm": 0.6, "states at the Fermi level, per eV and atom": 0.32, "the perfect crystal's states there": 0.26}, "LDA": {"the residual resistivity, in µΩ·cm": 42.5, "the same from each cell alone, µΩ·cm": [37.7, 46.0, 43.8], "the same from η of 0.2 to 0.6 eV, µΩ·cm": 44.3, "the same for the perfect crystal, which should give zero, µΩ·cm": 0.6, "states at the Fermi level, per eV and atom": 0.32, "the perfect crystal's states there": 0.25}}, "the methods' range, as % of their mean": 3, "the resistivity over the number of defects for each 100 of all the sites, µΩ·cm": {"r²SCAN": 7.3, "PBEsol": 7.1, "LDA": 7.1}, "each element's rough share of the states at the Fermi level within the atoms' spheres, in r²SCAN, %": {"Al": 18, "Pd": 82}, "the relaxed cells, in PBEsol": {"density, g/cm³": 6.67, "the perfect crystal's density, g/cm³": 6.18, "swelling over the perfect crystal with as many sites, % by volume (unsure by 0.5 points or more)": 0.2, "the largest principal strain of any cell against the perfect crystal, at equal volumes, % (unsure by up to 2 points)": 1.1, "rms move of the atoms from their sites, Å": 0.16, "shortest and typical distance from an atom of the first element to the nearest of the second, Å": {"Pd–Pd": [2.59, 2.76], "Pd–Al": [2.41, 2.51], "Al–Al": [2.76, 2.87]}}, "the first cell": {"vectors, Å": [[-6.33, 10.925, 5.156], [12.618, 7.262, -0.008], [-2.113, 3.666, -15.524]], "atoms, Å": [["Al", -2.11, 3.68, -15.44], ["Al", -2.07, 6.05, -12.19], ["Al", -0.02, 4.91, -13.67], ["Al", -2.1, 3.65, -10.35], ["Al", -2.14, 6.09, -7.03], ["Al", -0.07, 4.86, -8.51], ["Al", 10.47, 10.84, -5.02], ["Al", -2.16, 6.07, -1.86], ["Al", -0.02, 4.91, -3.34], ["Al", -2.12, 3.69, -0.02], ["Al", -4.11, 9.88, -12.15], ["Al", -2.15, 8.5, -13.7], ["Al", 8.31, 14.51, -10.62], ["Al", -4.25, 9.72, -7.02], ["Al", -2.12, 8.6, -8.58], ["Al", -4.2, 7.29, -5.22], ["Al", -4.11, 9.93, -1.86], ["Al", -1.96, 8.57, -3.32], ["Al", 8.37, 14.53, -0.01], ["Al", -4.31, 9.72, 3.33], ["Al", -2.13, 8.65, 1.78], ["Al", -6.34, 10.99, -10.33], ["Al", -6.29, 13.35, -7.05], ["Al", -4.14, 12.07, -8.59], ["Al", -6.25, 10.96, -5.0], ["Al", 0.1, 2.34, -7.06], ["Al", 6.17, 18.26, 0.29], ["Al", -0.15, 2.34, -1.88], ["Al", -4.12, 12.13, 1.84], ["Al", 2.1, 3.7, -5.17], ["Al", 2.13, 6.05, -1.85], ["Al", 4.2, 4.92, -3.35], ["Al", 2.05, 3.65, -0.08], ["Al", -0.11, 9.72, -12.16], ["Al", 1.99, 8.55, -13.71], ["Al", -0.03, 7.26, -10.33], ["Al", 0.03, 9.71, -7.1], ["Al", 2.35, 8.48, -8.55], ["Al", -0.03, 7.27, -5.24], ["Al", 1.91, 8.6, -3.28], ["Al", -0.04, 7.35, -0.27], ["Al", -1.99, 13.28, -12.06], ["Al", 2.19, 8.42, 1.83], ["Al", -2.14, 13.45, -7.03], ["Al", -0.08, 12.21, -8.64], ["Al", -2.15, 10.97, -5.14], ["Al", -2.26, 13.09, -1.83], ["Al", 0.04, 11.96, -3.32], ["Al", -2.14, 13.41, 3.32], ["Al", -0.15, 12.05, 1.74], ["Al", -4.26, 14.66, -10.19], ["Al", 2.31, 6.07, -12.18], ["Al", -4.21, 14.43, -4.84], ["Al", 2.03, 6.04, -7.01], ["Al", -2.11, 15.92, -3.33], ["Al", -2.13, 18.14, -10.18], ["Al", 4.18, 9.54, -12.22], ["Al", 6.36, 8.54, -13.7], ["Al", 6.11, 8.52, -8.52], ["Al", 4.21, 7.33, -5.36], ["Al", 4.2, 9.73, -1.87], ["Al", 6.25, 8.49, -3.34], ["Al", 4.24, 7.25, 0.01], ["Al", 2.05, 13.43, -12.17], ["Al", 4.32, 12.21, -13.66], ["Al", 2.13, 10.9, -10.36], ["Al", 2.08, 13.37, -7.05], ["Al", 4.21, 12.04, -8.5], ["Al", 2.18, 10.92, -5.32], ["Al", 2.31, 13.37, -1.85], ["Al", 1.97, 10.84, -0.22], ["Al", 2.02, 13.18, 3.39], ["Al", 4.22, 12.2, 1.83], ["Al", -0.28, 17.02, -7.0], ["Al", 2.0, 15.75, -8.56], ["Al", 0.01, 14.57, -5.2], ["Al", 6.33, 6.09, -7.01], ["Al", 2.07, 15.78, -3.37], ["Al", -0.01, 14.61, -0.02], ["Al", 6.34, 6.04, -1.85], ["Al", 2.14, 15.65, 1.79], ["Al", 8.48, 7.34, -4.91], ["Al", 8.54, 9.61, -1.94], ["Al", 8.4, 7.24, -0.02], ["Al", 8.26, 12.24, -13.61], ["Al", 6.32, 11.03, -10.67], ["Al", 6.29, 13.38, -7.02], ["Al", 8.37, 12.13, -8.52], ["Al", 6.14, 10.93, -5.2], ["Al", 6.05, 13.36, -1.85], ["Al", 8.35, 12.17, -3.34], ["Al", 6.3, 10.89, -0.05], ["Al", 6.34, 13.36, 3.32], ["Al", 8.44, 12.0, 1.86], ["Al", 4.28, 14.55, -10.53], ["Al", 4.18, 16.96, -7.03], ["Al", 6.28, 15.77, -8.53], ["Al", 4.18, 14.53, -4.98], ["Al", 4.21, 16.89, -1.85], ["Al", 6.38, 15.79, -3.35], ["Al", 4.16, 17.15, 3.25], ["Al", 6.21, 15.69, 1.77], ["Al", 2.09, 18.25, -10.39], ["Al", 8.47, 9.69, -12.2], ["Al", 4.18, 19.41, -8.53], ["Al", 2.11, 18.2, -5.2], ["Al", 8.4, 9.69, -7.03], ["Al", 4.14, 19.41, -3.36], ["Pd", -0.01, 2.46, 0.81], ["Pd", 0.04, 4.84, -11.18], ["Pd", -2.15, 6.09, -9.53], ["Pd", -0.06, 4.83, -6.0], ["Pd", -2.11, 6.09, -4.39], ["Pd", -0.03, 4.86, -0.83], ["Pd", -2.1, 6.09, 0.84], ["Pd", -2.14, 8.41, -11.18], ["Pd", -4.28, 9.65, -9.53], ["Pd", -2.12, 8.51, -6.05], ["Pd", -4.16, 9.64, -4.41], ["Pd", -2.24, 8.42, -0.82], ["Pd", -4.31, 9.69, 0.85], ["Pd", -4.34, 12.29, -11.22], ["Pd", -6.36, 13.39, -9.54], ["Pd", -4.22, 12.15, -6.07], ["Pd", -4.23, 12.16, -3.3], ["Pd", -6.43, 13.39, -4.43], ["Pd", -4.32, 12.15, -0.62], ["Pd", 0.04, 2.55, -4.37], ["Pd", -4.26, 12.14, 4.34], ["Pd", 2.09, 6.12, -4.35], ["Pd", 4.23, 4.86, -0.81], ["Pd", 2.03, 6.05, 0.79], ["Pd", 1.98, 8.49, -11.23], ["Pd", 0.07, 9.68, -9.53], ["Pd", 2.04, 8.43, -6.0], ["Pd", -0.01, 9.71, -1.86], ["Pd", -0.01, 9.74, -4.59], ["Pd", 2.2, 8.41, -0.78], ["Pd", 0.13, 9.57, 0.95], ["Pd", 0.15, 12.07, -11.22], ["Pd", -2.13, 10.97, -10.45], ["Pd", -2.22, 13.43, -9.5], ["Pd", -0.01, 12.15, -6.09], ["Pd", -1.96, 13.32, -4.33], ["Pd", 0.04, 12.32, -0.87], ["Pd", -2.03, 10.91, 0.13], ["Pd", -2.12, 13.49, 0.8], ["Pd", -0.17, 12.15, 4.25], ["Pd", -2.13, 15.92, -8.47], ["Pd", 1.97, 6.17, -14.74], ["Pd", -2.18, 15.62, -5.81], ["Pd", 2.01, 6.01, -9.51], ["Pd", 4.18, 4.89, -6.0], ["Pd", 6.31, 6.04, 0.81], ["Pd", 6.41, 8.53, -11.2], ["Pd", 4.19, 7.27, -10.39], ["Pd", 4.21, 9.72, -7.09], ["Pd", 4.28, 9.83, -9.74], ["Pd", 6.4, 8.44, -5.97], ["Pd", 4.13, 9.61, -4.35], ["Pd", 6.3, 8.45, -0.84], ["Pd", 4.23, 9.63, 0.86], ["Pd", 4.12, 12.15, -11.19], ["Pd", 2.18, 13.35, -9.53], ["Pd", 4.18, 12.27, -6.01], ["Pd", 4.2, 12.14, -3.27], ["Pd", 2.0, 13.35, -4.4], ["Pd", 4.15, 11.92, -0.63], ["Pd", 2.04, 13.26, 0.87], ["Pd", 2.18, 15.84, -11.2], ["Pd", -0.05, 14.6, -10.47], ["Pd", 0.08, 17.12, -9.54], ["Pd", 2.09, 15.77, -6.03], ["Pd", 0.07, 16.99, -4.37], ["Pd", 1.99, 15.87, -0.85], ["Pd", 6.3, 6.08, -4.36], ["Pd", 2.08, 15.76, 4.3], ["Pd", 10.47, 8.48, -3.31], ["Pd", 8.25, 9.81, -4.42], ["Pd", 10.54, 8.47, -0.62], ["Pd", 6.34, 13.38, -12.26], ["Pd", 8.37, 9.71, 0.6], ["Pd", 8.52, 12.07, -11.13], ["Pd", 6.29, 13.35, -9.51], ["Pd", 8.4, 12.14, -6.0], ["Pd", 6.37, 13.4, -4.4], ["Pd", 8.38, 12.14, -0.86], ["Pd", 6.36, 13.29, 0.81], ["Pd", 6.3, 15.92, -11.16], ["Pd", 4.19, 17.0, -9.54], ["Pd", 6.28, 15.8, -5.99], ["Pd", 4.2, 16.98, -4.39], ["Pd", 6.42, 15.89, -0.88], ["Pd", 4.2, 14.49, -0.38], ["Pd", 4.16, 16.87, 0.75], ["Pd", 4.14, 19.45, -11.19], ["Pd", 8.41, 9.72, -14.71], ["Pd", 4.21, 19.38, -6.0], ["Pd", 8.37, 9.7, -9.53], ["Pd", 10.52, 8.47, -6.05]]}, "run_times": ["relaxations with the learned potential PET-MAD, and not DFT, 4 runs (200 atoms): 21 to 78 s each on 4 vCPUs (AMD EPYC, Intel Xeon).", "PBEsol test for moments, in VASP, 4 runs (200 atoms): 673 to 1,539 s each on 32 vCPUs (AMD EPYC, Intel Xeon).", "PBEsol relaxation, in VASP, 4 runs (200 atoms): 405 to 2,647 s each on 32 vCPUs (AMD EPYC).", "r²SCAN single point with optical matrix elements, in VASP, 6 runs (200 atoms): 1,380 to 3,051 s each on 32 vCPUs (AMD EPYC, Intel Xeon).", "PBEsol single point with optical matrix elements, in VASP, 6 runs (200 atoms): 790 to 1,791 s each on 32 vCPUs (AMD EPYC).", "LDA single point with optical matrix elements, in VASP, 6 runs (200 atoms): 995 to 2,197 s each on 32 vCPUs (AMD EPYC)."]}